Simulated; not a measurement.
{"formula": "YPdGe", "space_group": "Imm2", "property": "plasma frequency and Fermi velocity", "method": {"name": "r²SCAN", "program": "The DFT code and BoltzTraP2 26.3.1", "known_error": "In our tests on 28 metals, its plasma frequencies missed the measured ones by 13% in the median and were mostly too high, most of all in the magnets Fe and FeSn, at 1.7 and 2.6 times the measured."}, "notes": ["BoltzTraP2 interpolated the bands from 1855 irreducible k-points. The sums over the Fermi surface are at 300 K, without spin–orbit coupling. The plasma frequency is Drude's, unscreened. All electrons are taken to have one mean free path λ, which isn't calculated. Correlations that make electrons heavier are left out."], "values": {"plasma_frequency_eV": 3.05, "rms_fermi_velocity_1e5_m_per_s": 4.34, "resistivity_times_mean_free_path_1e-16_ohm_m2": 26.3, "lowest_plasma_frequency_eV": 2.1, "highest_plasma_frequency_eV": 4.0, "resistivity_times_mean_free_path_along_best_axis_1e-16_ohm_m2": 14.2, "resistivity_times_mean_free_path_along_worst_axis_1e-16_ohm_m2": 50.8}, "structure": {"cell": {"a": 4.379, "b": 21.073, "c": 7.587}, "sites": [["Y", "2a", 0, 0, 0], ["Y", "2b", 0, 0.5, 0.0838], ["Y", "4d", 0, 0.1665, 0.0839], ["Y", "4d", 0, 0.3327, 0.0083], ["Pd", "4d", 0, 0.0719, 0.3725], ["Pd", "4d", 0, 0.233, 0.7164], ["Pd", "4d", 0, 0.396, 0.3768], ["Ge", "4d", 0, 0.0944, 0.7044], ["Ge", "4d", 0, 0.2647, 0.3872], ["Ge", "4d", 0, 0.4356, 0.7038]], "relaxed_in": "r²SCAN", "starting_structure": "a calculated one from the Materials Project"}, "ground_state": {"method": "r²SCAN", "program": "dft", "energy_above_hull_meV_per_atom": 0, "magnetic_order": "none"}, "notes_on_the_results": {"notes": ["The plasma frequency is 4.00 eV along a, 2.73 along c and 2.10 along b, with a root mean square of 3.05.", "The resistivity times λ is 14.2 × 10⁻¹⁶ Ω m² along a, 41.3 along c and 50.8 along b, with a harmonic mean of 26.3."]}, "run_times": {"this_property": ["r²SCAN single point with band energies, 11 runs (18 atoms, 200 k-points): from 26 s (bands at 48 k-points) to 2.5 min (bands at 792 k-points) on 16 vCPUs (AMD EPYC), summing to 14 min.", "BoltzTraP2, band interpolation and Boltzmann transport, 5 runs (18 atoms, 8 bands): from 3 s (48 irreducible k-points) to 15 s (1,855 irreducible k-points) on 4 vCPUs (AMD EPYC), summing to 30 s.", "Together these used 3.9 vCPU-hours."]}}